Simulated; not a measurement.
{"formula": "SrLaFeO4", "space_group": "I4mm", "property": "altermagnetism and spin splitting", "method": {"name": "r²SCAN+U (U = 2.5 eV on Fe)", "program": "dft", "known_error": "Its classing of a given order agreed with a second analysis for all 137 antiferromagnets in our tests, so it is as sure as the calculated order and structure."}, "notes": ["In the calculated order, spins are opposed in all of the Fe–Fe pairs at 3.88 Å and in none at 5.49 Å. The real crystal's pattern can be another.", "The remaining notes are on the crystal's structure and ground state.", "In our tests on oxides, the gap in r²SCAN with a U missed measured ones by 0.5 eV on average, and was about as often too wide as too narrow.", "r²SCAN+U can choose the wrong magnetic order, or give one to a crystal that really has none."], "values": {"is_altermagnet": false, "largest_spin_moment_within_a_sphere_μB": 3.86}, "measured": ["Measured on SrLaFeO4 (K2NiF4 type, I4/mmm): ordered moment 4.96 μB (single crystal, for Fe)."], "structure": {"cell": {"a": 3.885, "c": 12.613}, "sites": [["Sr", "2a", 0, 0, 0], ["La", "2a", 0, 0, 0.2836], ["Fe", "2a", 0, 0, 0.6361], ["O", "2a", 0, 0, 0.4713], ["O", "2a", 0, 0, 0.8092], ["O", "4b", 0, 0.5, 0.1477]], "relaxed_in": "r²SCAN+U (U = 2.5 eV on Fe)", "starting_structure": "a calculated one from the Materials Project"}, "ground_state": {"method": "r²SCAN+U", "program": "dft", "energy_above_hull_meV_per_atom": 11, "magnetic_order": "antiferromagnetic"}, "notes_on_the_results": {"notes": ["It isn't an altermagnet, since a translation takes one spin's atoms to the other's, which makes the two spins' bands the same at every k-point. None of the orders that were searched is one.", "The remaining notes are on the crystal's structure and ground state.", "The crystal lies 11 meV per atom above another structure of this formula, one from our own calculations in space group P4/nmm."]}}